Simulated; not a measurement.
{"formula": "SrCaAg2Br6", "space_group": "R3", "property": "spin–orbit splittings at the band edges", "method": {"name": "r²SCAN with spin–orbit coupling", "program": "dft", "known_error": "In our tests on 11 semiconductors with no atom heavier than tellurium, r²SCAN's split-off energies were typically 5% under the measured ones (in Carrier and Wei, arXiv:cond-mat/0403409), while its gaps are usually too narrow, and its spin splittings have had only one test against measurement (Sakano et al., arXiv:1205.3005)."}, "notes": ["The bands, and so the gap, were made self-consistent with spin–orbit coupling, with no atom moved.", "Coordinates of k are in the reciprocal axes of the conventional cell.", "The remaining notes are on the crystal's structure and ground state.", "r²SCAN+rVV10 puts Cu's and Ag's filled d levels too high, so such a compound's gap is typically 1 to 2 eV too narrow, and can close."], "caution": "The crystal's structure or ground state is in some doubt; see the notes after the results.", "values": {"r²SCAN_gap_without_the_coupling_eV": 2.68, "r²SCAN_gap_with_the_coupling_eV": 2.66, "valence_top_at": "near k = (0, 0.31, 0.57)", "conduction_bottom_at": "Γ", "valence_spin_splitting_meV": 7, "conduction_spin_splitting_meV": 0, "conduction_spin_splitting_coefficient_α_eV_Å": "under 0.05"}, "structure": {"cell": {"a": 7.231, "c": 20.067}, "sites": [["Ag", "3a", 0, 0, 0], ["Ag", "3a", 0, 0, 0.5054], ["Sr", "3a", 0, 0, 0.6913], ["Ca", "3a", 0, 0, 0.1875], ["Br", "9b", -0.0143, 0.6611, 0.926], ["Br", "9b", 0.0112, 0.3722, 0.762]], "relaxed_in": "r²SCAN+rVV10", "starting_structure": "a calculated one from the Alexandria database"}, "ground_state": {"method": "r²SCAN+rVV10", "program": "dft", "energy_above_hull_meV_per_atom": 37, "magnetic_order": "none"}, "notes_on_the_results": {"notes": ["Without the coupling, neither edge is a threefold level that lies clear of the other bands, so no split-off energy is given.", "Spins at the valence edge: the band's two branches lie 7.1 meV apart. The edge is a valley away from the k-points at which time reversal makes them meet, so it has no linear coefficient.", "Spins at the conduction edge: the band's two branches lie within 1 meV of each other. Near Γ they have no splitting that is linear in k, or one with a coefficient under 0.05 eV Å. The fit gives about 0.008, which is too small to be resolved here.", "The remaining notes are on the crystal's structure and ground state.", "The crystal's relaxation moved far from the starting structure."]}, "run_times": {"this_property": ["r²SCAN single point, 2 runs (10 atoms): 13 s (50 k-points) and 20 s (5×5×5 k-mesh) on 4 vCPUs (Intel Xeon).", "r²SCAN single point with band energies, 3 runs (10 atoms, 50 k-points): from 19 s (bands at 19 k-points) to 40 s (bands at 31 k-points) on 4 vCPUs (Intel Xeon), summing to 88 s.", "r²SCAN+SOC single point with band energies (10 atoms, 50 k-points, with a search for the band edges over many further k-points): 17 s on 16 vCPUs (AMD EPYC).", "Together these used 13 vCPU-minutes."]}}